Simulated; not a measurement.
{"formula": "In2(CN2)3", "space_group": "R-3c", "property": "Bader charges", "method": {"name": "r²SCAN, with Bader's analysis of the density", "program": "our DFT code", "known_error": "In our tests on over 100 crystals, our DFT code's and VASP's mean charges of an element differed by 0.01 e in the median, and by about 0.3 e at most, in perchlorates, where our DFT code's match a calculation with all the electrons."}, "notes": ["A Bader charge is not an oxidation state: in a salt it's usually smaller, and in an alloy it also counts how the atoms share the space.", "Our own script averages the atoms' charges, and gives any maximum of the density on a bond between two like atoms of a non-metal or metalloid to those atoms.", "The remaining notes are on the crystal's structure and ground state.", "The gap in r²SCAN is typically 20 to 30% too narrow, by our tests."], "values": {"mean_charges_e": {"In": 1.92, "C": 1.83, "N": -1.56}, "mean_basin_volumes_Å3": {"In": 12.6, "C": 6.8, "N": 17.5}}, "structure": {"cell": {"a": 6.094, "c": 28.914}, "sites": [["In", "12c", 0, 0, 0.1638], ["C", "18e", 0.303, 0, 0.25], ["N", "36f", 0.0047, 0.3987, 0.9574]], "relaxed_in": "r²SCAN", "starting_structure": "a calculated one from the Alexandria database"}, "ground_state": {"method": "r²SCAN", "program": "our DFT code", "energy_above_hull_meV_per_atom": 0, "magnetic_order": "none"}, "notes_on_the_results": {"notes": ["The basins leave out 3% of the cell, where the density is under 0.001 electrons per bohr³."]}, "run_times": {"this_property": ["Our DFT code, r²SCAN single point with Bader charges (22 atoms, 196 k-points): 7 s on 16 vCPUs (AMD EPYC)."]}}